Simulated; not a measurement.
{"formula": "Ca2Zn4In3Ga", "space_group": "P-4m2", "property": "orbital make-up of the electronic states", "method": {"name": "r²SCAN, with Löwdin's projections of the states", "program": "our DFT code", "known_error": "In our tests on 61 crystals, our DFT code and VASP agreed within 0.05 eV on a centre and 1 point on a share nine times in ten, but another choice of orbitals often changes a share by 10 to 60% of itself, and typically moves a centre by 0.1 eV, or by 0.3 for an early metal's d and 0.7 for a metal's p."}, "notes": ["Our DFT code projects the states on free atoms' orbitals, made orthogonal by Löwdin's method, and our own script averages over energy, so counts and shares are approximate.", "A shell's centre is the mean energy of the middle 80% of its filled states, over all its element's atoms, and its marks are the means around their 10% and 90% points. Its count includes its share of the bonds, so a formally empty shell has one too.", "In our tests against measurement (in arXiv:1505.05245 and arXiv:2007.11150), r²SCAN put the d states of Zn and Cd 1.6 to 3.2 eV too high.", "Energies are from the Fermi level, and states are counted down to −17 eV. A shell may have gaps between its marks, so its centre is a mean and needn't be a level. Weight in a distant band can pull a mark far out, and the centre too.", "Densities of states are of both spins, and are converged to about 5%, except beside narrow peaks and in dips. Those at the Fermi level are averaged over about 0.1 eV, so beside a steep edge they take in its tail.", "The rest of the states lies in shells that aren't named, such as most elements' outer s, or in no orbital, as between the atoms. Most metals' empty p shells aren't projected on, so their neighbours' counts and shares take in part of that weight.", "The empty d shell of Ca is projected on for the shares, and not for the counts.", "The d shell of Ca is wide enough to take in part of the neighbours' states, so its weight at the Fermi level can be too high.", "These states are calculated without spin–orbit coupling, which would split In 5p."], "structure": {"cell": {"a": 4.301, "c": 11.692}, "sites": [["Ca", "2g", 0, 0.5, 0.2575], ["Zn", "1a", 0, 0, 0], ["Zn", "1b", 0.5, 0.5, 0], ["Zn", "2g", 0, 0.5, 0.6372], ["In", "1c", 0.5, 0.5, 0.5], ["In", "2g", 0, 0.5, 0.8602], ["Ga", "1d", 0, 0, 0.5]], "relaxed_in": "r²SCAN", "starting_structure": "a calculated one from the Alexandria database"}, "values": {"filled_shells": {"Zn 3d": {"electrons_per_atom": 10.0, "centre_eV": -7.52, "lower_mark_eV": -7.8, "upper_mark_eV": -7.2}, "In 5s": {"electrons_per_atom": 1.5, "centre_eV": -5.78, "lower_mark_eV": -8.6, "upper_mark_eV": -2.0}, "In 5p": {"electrons_per_atom": 3.2, "centre_eV": -2.46, "lower_mark_eV": -6.6, "upper_mark_eV": -0.4}, "Ga 4s": {"electrons_per_atom": 1.4, "centre_eV": -6.05, "lower_mark_eV": -9.3, "upper_mark_eV": -2.0}, "Ga 4p": {"electrons_per_atom": 2.8, "centre_eV": -2.86, "lower_mark_eV": -7.3, "upper_mark_eV": -0.5}}, "states_at_the_fermi_level_per_eV_per_atom": 0.36, "mean_states_per_eV_per_atom_in_ranges_from_the_fermi_level": {"−1.5 to 0 eV": 0.43, "−0.3 to 0 eV": 0.38, "0 to 0.3 eV": 0.35, "0 to 1.5 eV": 0.24}, "shares_at_the_fermi_level_percent": {"In 5p": 48, "Ca 3d": 19, "Ga 4p": 11, "In 5s": 4, "Ga 4s": 2, "Zn 3d": 1, "the rest": 15}, "states_at_the_fermi_level_per_eV_per_atom_of_its_element": {"Ca 3d": 0.35, "Zn 3d": 0.011, "In 5s": 0.043, "In 5p": 0.58, "Ga 4s": 0.063, "Ga 4p": 0.41}}, "ground_state": {"method": "r²SCAN", "program": "our DFT code", "energy_above_hull_meV_per_atom": 83, "magnetic_order": "none"}, "notes_on_the_results": {"notes": ["Within 1.5 eV of the Fermi level the density of states, per eV and atom and averaged over about 0.1 eV, is highest (0.51) at −1.20 eV. Within 1.5 eV of the Fermi level it is lowest (0.18) at +0.85 eV."]}, "run_times": {"this_property": ["Our DFT code, r²SCAN single point with density of states, 2 runs (10 atoms, 192 k-points, 1,350-point k-mesh for the density of states): 19 to 31 s each on 16 vCPUs (AMD EPYC).", "Of these, the runs added for the analysis of the shells (methods run: r²SCAN) used 8.3 vCPU-minutes.", "Of these, the runs added for the analysis of the Fermi level (methods run: r²SCAN) used 5.1 vCPU-minutes.", "A calculation may also rest on runs that weren't added for it."]}}